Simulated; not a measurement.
{"formula": "B2S2O9", "space_group": "C2", "property": "band gap", "method": {"name": "HSE06, without phonons or spin–orbit coupling, but for the values that name the coupling", "program": "dft"}, "notes": ["HSE06's band edges were sought on its k-mesh, at points where the ground state's bands lie at or near their edges, and where its own levels pointed to a narrower gap. So a place that symmetry doesn't fix is usually taken from those bands, and is only rough.", "Coordinates of k are in the reciprocal axes of the conventional cell."], "structure": {"cell": {"a": 7.769, "b": 4.151, "c": 8.459, "beta": 95.16}, "sites": [["B", "4c", 0.0019, 0, 0.8536], ["S", "4c", 0.1679, 0.4986, 0.7291], ["O", "2a", 0, 0.8552, 0], ["O", "4c", 0.0361, 0.7659, 0.7253], ["O", "4c", 0.1321, 0.2671, 0.8615], ["O", "4c", 0.166, 0.1614, 0.208], ["O", "4c", 0.1685, 0.3501, 0.5798]], "relaxed_in": "r²SCAN+rVV10", "starting_structure": "a calculated one from the Materials Project"}, "values": {"band_gap_eV": 9.1, "gap_type": "indirect", "valence_top_at": "near k = (1, 0.31, 0)", "conduction_bottom_at": "Γ", "least_direct_gap_eV": 9.36, "least_direct_gap_at": "Γ", "band_gap_with_spin_orbit_eV": 9.1}, "ground_state": {"method": "r²SCAN+rVV10", "program": "dft", "energy_above_hull_meV_per_atom": 0, "band_gap_eV": 7.7, "magnetic_order": "none"}, "notes_on_the_results": {"notes": ["Spin–orbit coupling doesn't change the gap in r²SCAN on this structure, and so is taken not to change HSE06's."], "on_the_method": {"known_error": "In our tests on 19 crystals other than halides to which it gave over 6 eV, HSE06 missed the measured gap, mostly an edge of absorption, by 0.65 eV on average, and was usually too narrow."}}, "run_times": {"this_property": ["HSE06 single point with band energies (13 atoms, 50 k-points, bands at 3 k-points): 21 s on 16 vCPUs (AMD EPYC).", "r²SCAN single point, 2 runs (13 atoms): 6 s (72 k-points) and 14 s (300 k-points) on 4 vCPUs (AMD EPYC).", "r²SCAN single point with band energies (13 atoms, 72 k-points, bands at 118 k-points): 8 s on 16 vCPUs (Intel Xeon).", "r²SCAN single point with band energies, 2 runs (13 atoms, 72 k-points): 9 s (bands at 20 k-points) and 10 s (bands at 15 k-points) on 4 vCPUs (AMD EPYC).", "r²SCAN+SOC single point with band energies (13 atoms, 72 k-points, with a search for the band edges): 55 s on 16 vCPUs (AMD EPYC).", "Together these used 25 vCPU-minutes.", "Of these, the runs added for a study of the band edges with spin–orbit coupling used 19 vCPU-minutes."]}}